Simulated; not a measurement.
{"formula": "TbMnO3", "space_group": "Pnma", "property": "electric field gradients and quadrupole couplings", "method": {"name": "r²SCAN+U (U = 1.7 eV on Mn)", "program": "our DFT code", "known_error": "In our tests on 74 crystals, none a known magnet or with a U, 83 quadrupole couplings lay typically 10% from the measured ones, but small ones can be far off, and in four salts with nearly degenerate d orbitals Fe's Mössbauer splittings were mostly 1.6 to 3 times too large."}, "notes": ["The gradients are for atoms at rest. Vzz is the tensor's principal value of largest size. A coupling is the size of eQVzz/h, for the isotope's tabulated quadrupole moment Q (Stone, IAEA, INDC(NDS)-0833, 2021). A site's number counts its element's sites in the structure's order.", "The gradients are those of the magnetic state, whose order, uneven filling of the orbitals or slight distortion can give a site a gradient or an asymmetry that the structure's symmetry forbids. Where it makes a site's atoms differ, the largest is given. An NQR line leaves out the hyperfine field of that order, which would split it.", "Any hyperfine field from the 4f moments of Tb is left out.", "The remaining notes are on the crystal's structure and ground state.", "Tb is calculated as trivalent, with its 4f electrons held in the core, so their moment and levels are left out. Its PAW file is pslibrary's, regenerated with an added f projector that was set by agreement with VASP.", "Tb's filled 4f level can really lie above the anions' bands, and narrow the gap greatly.", "In our tests on oxides, the gap in r²SCAN with a U missed measured ones by 0.5 eV on average, and was about as often too wide as too narrow.", "r²SCAN+U can choose the wrong magnetic order, or give one to a crystal that really has none."], "caution": "The crystal's structure or ground state is in some doubt; see the notes after the results.", "structure": {"cell": {"a": 5.844, "b": 7.405, "c": 5.286}, "sites": [["Tb", "4c", 0.0831, 0.25, 0.4817], ["Mn", "4a", 0, 0, 0], ["O", "4c", 0.4632, 0.25, 0.6119], ["O", "8d", 0.1743, 0.5534, 0.7029]], "relaxed_in": "r²SCAN+U (U = 1.7 eV on Mn)", "starting_structure": "a measured one from the Crystallography Open Database"}, "values": {"sites": {"Tb": {"Vzz_1e21_V_per_m2": null}, "Mn": {"Vzz_1e21_V_per_m2": -0.94, "asymmetry": 0.51, "Vzz_axis": "at 54° to its shortest bond (to O)", "isotope": "55Mn", "quadrupole_coupling_size_MHz": 7.53, "highest_NQR_line_MHz": 2.16}, "O1": {"Vzz_1e21_V_per_m2": 5.61, "asymmetry": 0.37, "isotope": "17O", "quadrupole_coupling_size_MHz": 3.47, "highest_NQR_line_MHz": 1.02}, "O2": {"Vzz_1e21_V_per_m2": 5.52, "asymmetry": 0.42, "isotope": "17O", "quadrupole_coupling_size_MHz": 3.42, "highest_NQR_line_MHz": 0.993}}}, "ground_state": {"method": "r²SCAN+U", "program": "our DFT code", "energy_above_hull_meV_per_atom": 0, "magnetic_order_without_4f_moments": "ferromagnetic"}, "notes_on_the_results": {"notes": ["In 10²¹ V/m², Vzz comes out as −12.7 (asymmetry 0.07) at Tb. That isn't given as a value, since the 4f electrons are frozen as a round shell, which leaves out their own gradient.", "By Löwdin's projections, Mn's d orbitals hold 5.06 electrons, and dxy + dx²−y² − (dxz + dyz)/2 − dz² is −0.08, with z along the axis of Vzz. These counts move charge from anions to cations, so they compare only between sites with like neighbours, and to about 0.03 electron. A positive imbalance makes Vzz more positive, but uneven p orbitals, which aren't counted, often outweigh it.", "The remaining notes are on the crystal's structure and ground state.", "The gap depends on the magnetic order: on the k-points of the final runs in r²SCAN+U, an order with opposed spins at +4.1 meV per Mn has a gap about 0.9 eV wider than the given order's.", "The electrons with a U may settle in several states, and this is the lowest that a search found in this cell."]}, "run_times": {"this_property": ["Our DFT code, r²SCAN+U single point with electric field gradients (20 atoms, 192 k-points, spin-polarised): 27 s on 16 vCPUs (AMD EPYC).", "Our DFT code, r²SCAN+U single point (20 atoms, 192 k-points, spin-polarised): 30 s on 16 vCPUs (AMD EPYC).", "Together these used 15 vCPU-minutes."]}}